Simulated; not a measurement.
{"formula": "ScMgPd2", "space_group": "P4/mmm", "property": "orbital make-up of the electronic states", "method": {"name": "r²SCAN, with Löwdin's projections of the states", "program": "our DFT code", "known_error": "In our tests on 61 crystals, our DFT code and VASP agreed within 0.05 eV on a centre and 1 point on a share nine times in ten, but another choice of orbitals often changes a share by 10 to 60% of itself, and typically moves a centre by 0.1 eV, or by 0.3 for an early metal's d and 0.7 for a metal's p."}, "notes": ["Our DFT code projects the states on free atoms' orbitals, made orthogonal by Löwdin's method, and our own script averages over energy, so counts and shares are approximate.", "A shell's centre is the mean energy of the middle 80% of its filled states, over all its element's atoms, and its marks are the means around their 10% and 90% points. Its count includes its share of the bonds, so a formally empty shell has one too.", "Energies are from the Fermi level, and states are counted down to −12 eV, or −17 for Sc 3d. A shell may have gaps between its marks, so its centre is a mean and needn't be a level. Weight in a distant band can pull a mark far out, and the centre too.", "Densities of states are of both spins, and are converged to about 5%, except beside narrow peaks and in dips. Those at the Fermi level are averaged over about 0.1 eV, so beside a steep edge they take in its tail.", "The d shell of Sc is wide enough to take in part of the neighbours' states, so its weight in the filled states and at the Fermi level can be too high."], "caution": "Some of these results are doubtful; see the notes after them.", "structure": {"cell": {"a": 3.263, "c": 6.339}, "sites": [["Sc", "1a", 0, 0, 0], ["Mg", "1b", 0, 0, 0.5], ["Pd", "2h", 0.5, 0.5, 0.2529]], "relaxed_in": "r²SCAN", "starting_structure": "a calculated one from the Alexandria database"}, "values": {"filled_shells": {"Sc 3d": {"electrons_per_atom": 1.8, "centre_eV": -2.57, "lower_mark_eV": -4.5, "upper_mark_eV": -0.3}, "Pd 4d": {"electrons_per_atom": 9.4, "centre_eV": -3.51, "lower_mark_eV": -4.5, "upper_mark_eV": -2.4}}, "states_at_the_fermi_level_per_eV_per_atom": 0.43, "mean_states_per_eV_per_atom_in_ranges_from_the_fermi_level": {"−1.5 to 0 eV": 0.36, "−0.3 to 0 eV": 0.46, "0 to 0.3 eV": 0.48, "0 to 1.5 eV": 0.66}, "shares_at_the_fermi_level_percent": {"Sc 3d": 32, "Pd 4d": 19, "the rest": 48}, "states_at_the_fermi_level_per_eV_per_atom_of_its_element": {"Sc 3d": 0.55, "Pd 4d": 0.17}}, "ground_state": {"method": "r²SCAN", "program": "our DFT code", "energy_above_hull_meV_per_atom": 0, "magnetic_order": "none"}, "notes_on_the_results": {"notes": ["Within 1.5 eV of the Fermi level the density of states, per eV and atom and averaged over about 0.1 eV, is highest (1.09) at +1.25 eV. Within 1.5 eV of the Fermi level it is lowest (0.25) at −1.40 eV.", "The rest of the states lies in shells that aren't named, such as most elements' outer s, or in no orbital, as between the atoms. At the Fermi level it is so large that the named shells are a poor description. Most metals' empty p shells aren't projected on, so their neighbours' counts and shares take in part of that weight."]}, "run_times": {"this_property": ["Our DFT code, r²SCAN single point with density of states (4 atoms, 726 k-points, 4,400-point k-mesh for the density of states): 17 s on 4 vCPUs (AMD EPYC)."]}}